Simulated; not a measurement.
{"formula": "KY(TeO3)2", "space_group": "Pnma", "property": "large polarons", "method": {"name": "r²SCAN, by Fröhlich's model and Feynman's solution of it, from the band masses, the Born charges and the vibrations at Γ", "program": "dft", "known_error": "In our tests on six simple semiconductors and halides, the electrons' coupling lay within 20% of the value that follows from measurements in five (listed by Devreese, arXiv:cond-mat/0004497) and was half of it in CuCl (whose measured phonon we took from memory), and holes, edges of d or f bands and compounds of Pb, Bi or Po weren't tested."}, "notes": ["Spin–orbit coupling is left out. Where an edge is made of the levels of Te, other than s levels, it can change that carrier's mass severalfold, and the other values change with the mass.", "Masses are in electron masses, at the polar phonons' energy from each band edge, and α is the Fröhlich coupling. The model leaves out short-range forces, which can trap a carrier whatever its α.", "The remaining notes are on the crystal's structure and ground state.", "The gap in r²SCAN is typically 20 to 30% too narrow, by our tests."], "caution": "Some of these results are doubtful; see the notes after them.", "values": {"electron_frohlich_coupling": 4.76, "electron_polaron_binding_meV": 218, "electron_polaron_mass_m_e": 6.3, "hole_frohlich_coupling": 5.12, "hole_polaron_binding_meV": 237, "hole_polaron_mass_m_e": null, "mean_longitudinal_polar_phonon_meV": 43}, "structure": {"cell": {"a": 13.617, "b": 6.013, "c": 8.601}, "sites": [["K", "4c", 0.1277, 0.25, 0.002], ["Y", "4c", 0.4086, 0.25, 0.7882], ["Te", "4c", 0.1975, 0.25, 0.5055], ["Te", "4c", 0.4205, 0.25, 0.2205], ["O", "4c", 0.3318, 0.25, 0.5534], ["O", "4c", 0.4791, 0.25, 0.0242], ["O", "8d", 0.0099, 0.5135, 0.8065], ["O", "8d", 0.2012, 0.0106, 0.368]], "relaxed_in": "r²SCAN", "starting_structure": "a measured one from the Crystallography Open Database"}, "ground_state": {"method": "r²SCAN", "program": "dft", "energy_above_hull_meV_per_atom": 0, "magnetic_order": "none"}, "notes_on_the_results": {"notes": ["ε∞ is 3.34 and ε₀ is 9.43, and 1/ε∞ − 1/ε₀, as a mean over directions, is 0.193. The longitudinal polar modes that screen most lie between 14 and 100 meV. One mean stands for them only roughly.", "Electrons, at Γ: the conductivity mass is 1.6, and α uses ⟨√m⟩² = 1.7. Summed over the polar modes, α is 4.76, and with a mean phonon of 43 meV the length √(ħ/2mω) is 7.3 Å. The polaron is bound by 218 meV, and its mass is 6.3.", "Holes, at Γ: the conductivity mass is 1.7, and α uses ⟨√m⟩² = 1.9. Summed over the polar modes, α is 5.12, and with a mean phonon of 43 meV the length √(ħ/2mω) is 6.8 Å. The polaron is bound by 237 meV, and its mass is 11. With the band's anisotropy, the coupling is taken to add to the polaron's mass as α = 5.88 would in a round band. By direction and band, the masses run from about 0.94 to 4.4 or more, so one mass stands for them only roughly. The polaron's mass counts as no value, since at so strong a coupling it rises steeply with any error in α, and the carrier may trap itself."]}, "run_times": {"this_property": ["r²SCAN DFPT Γ-point phonons, permittivity and Born charges with their ground state (40 atoms, 18 k-points, further k-points of its own for the field's response): 3.6 min on 16 vCPUs (Intel Xeon).", "r²SCAN single point with band energies (40 atoms, 18 k-points, bands at 56 k-points): 16 s on 16 vCPUs (AMD EPYC).", "Together these used 62 vCPU-minutes."]}}